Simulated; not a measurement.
{"formula": "NiRhSn4", "space_group": "I4/mcm", "property": "relaxed structure and formation energy", "method": {"name": "r²SCAN", "program": "dft", "known_error": "On alloys and other crystals with few anions or none in our tests, it missed measured formation enthalpies by 0.05 eV per atom and volumes by 1.5% on average. Its competing phases and elements may have used any of our builds. Put on one zero, their energies agreed within 0.13 meV per atom in nine of ten, but about one magnetic run in fifty ended in another state."}, "notes": ["A learned potential took the relaxation's first steps, and DFT finished it. No distortion of lower symmetry was looked for, except any that an order of spins or orbitals brings, so the crystal may be unstable against one.", "The values with spin–orbit coupling rest on a further run, with no atom moved. All the others leave it out.", "The hull is built from a list of measured and predicted phases of these elements, in the same method. Most of those were relaxed by a learned potential and then loosely by DFT, which in a few left the potential's cell as it was.", "In our tests the cohesive energies of 22 transition metals missed by 0.4 eV per atom on average, and a compound carries its elements' errors in proportion.", "The states at the Fermi level are averaged over about 0.1 eV.", "The formation energy is relative to ferromagnetic fcc Ni, fcc Rh and grey Sn.", "r²SCAN puts grey tin, the reference for Sn, about 0.1 eV per atom too far below white tin, the metal (against the real difference in Mehl et al., arXiv:2010.07168). So a metal's formation energy can be about 0.1 eV too high for each Sn atom, as our fit to measured intermetallics also finds, with a wide scatter. That changes its energy above the hull only where elemental Sn is a competing phase."], "values": {"formation_energy_eV_per_atom": -0.167, "energy_above_hull_meV_per_atom": 109, "cohesive_energy_eV_per_atom": 4.02, "band_gap_eV": 0.0, "states_at_fermi_level_per_eV_per_atom": 0.37, "unenhanced_sommerfeld_coefficient_mJ_per_K2_per_mol_of_atoms": 0.88, "density_g_per_cm3": 9.01, "volume_Å3_per_atom": 19.56, "magnetic_order": "none", "formation_energy_with_spin_orbit_eV_per_atom": -0.162, "band_gap_with_spin_orbit_eV": 0.0, "states_at_fermi_level_with_spin_orbit_per_eV_per_atom": 0.38, "dimensions_of_bonding": 3, "is_polar": false, "nearest_neighbours_Å": {"Rh–Sn": 2.77, "Ni–Sn": 2.82}, "neighbours": {"Ni": "8 Sn at 2.82 Å and 2 Rh at 2.85 Å", "Rh": "8 Sn at 2.77 Å and 2 Ni at 2.85 Å", "Sn": "2 Rh at 2.77 Å, 2 Ni at 2.82 Å and 9 Sn at 2.94 to 3.47 Å"}, "lowest_mixture_of_other_formulas": [{"formula": "RhSn2", "space_group": "Fm-3m", "share_of_atoms": 0.5, "formation_energy_eV_per_atom": -0.407, "structure_is_by_analogy": true}, {"formula": "NiSn", "space_group": "P6_3/mmc", "share_of_atoms": 0.333, "formation_energy_eV_per_atom": -0.21}, {"formula": "Sn", "share_of_atoms": 0.167}], "energy_above_that_mixture_meV_per_atom": 107}, "structure": {"cell": {"a": 6.414, "c": 11.41}, "sites": [["Ni", "4c", 0, 0, 0], ["Rh", "4a", 0, 0, 0.25], ["Sn", "16l", 0.1628, 0.6628, 0.1288]], "relaxed_in": "r²SCAN", "before_relaxation": {"source": "a calculated one from the Alexandria database", "space_group": "I4/mcm", "cell": {"a": 6.478, "c": 11.549}, "sites": [["Ni", "4c", 0, 0, 0], ["Rh", "4a", 0, 0, 0.25], ["Sn", "16l", 0.1631, 0.6631, 0.1289]]}}, "notes_on_the_results": {"notes": ["The crystal lies 109 meV per atom above another structure of this formula, one from Alexandria in space group P4/mmm. That structure has a formation energy of −0.276 eV per atom and 20.6 Å³ per atom, and is listed with 6 atoms in its primitive cell. On its own mesh of k-points, that structure's gap is zero in r²SCAN.", "No lower state came from starting with parallel or opposed spins."]}, "run_times": {"relaxation_and_ground_state": ["The learned potential PET-OMat, first guess at the structure, which DFT may not use (12 atoms): 11 s on 4 vCPUs (AMD EPYC).", "r²SCAN single point, 8 runs (12 atoms): from 13 s (147 k-points, light settings) to 47 s (147 k-points, spin-polarised, light settings) on 4 vCPUs (Intel Xeon), summing to 3.7 min.", "r²SCAN single point, 4 runs (24 atoms, 64 k-points, spin-polarised, light settings): 21 to 37 s each on 16 vCPUs (Intel Xeon), summing to 1.8 min.", "r²SCAN relaxation, 2 runs (12 atoms): 11 s (200 k-points, 5 steps) and 21 s (432 k-points, 4 steps) on 16 vCPUs (Intel Xeon).", "r²SCAN single point with band energies (12 atoms, 200 k-points, bands at 90 k-points): 13 s on 16 vCPUs (Intel Xeon).", "r²SCAN single point with density of states (12 atoms, 75 k-points, 600-point k-mesh for the density of states): 61 s on 4 vCPUs (Intel Xeon).", "r²SCAN+SOC single point with density of states (12 atoms, 75 k-points, 600-point k-mesh for the density of states): 28 s on 16 vCPUs (Intel Xeon).", "Together these used 68 vCPU-minutes."]}}